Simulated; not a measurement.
{"formula": "Ca2RhO4", "space_group": "I4_1/acd", "property": "electric field gradients and quadrupole couplings", "method": {"name": "r²SCAN", "program": "dft", "known_error": "In our tests on 74 crystals, none a known magnet or with a U, 83 quadrupole couplings lay typically 10% from the measured ones, but small ones can be far off, and in four salts with nearly degenerate d orbitals Fe's Mössbauer splittings were mostly 1.6 to 3 times too large."}, "notes": ["The gradients are for atoms at rest. Vzz is the tensor's principal value of largest size. A coupling is the size of eQVzz/h, for the isotope's tabulated quadrupole moment Q (Stone, IAEA, INDC(NDS)-0833, 2021). A site's number counts its element's sites in the structure's order.", "The gradients are those of the magnetic state, whose order, uneven filling of the orbitals or slight distortion can give a site a gradient or an asymmetry that the structure's symmetry forbids. Where it makes a site's atoms differ, the largest is given. An NQR line leaves out the hyperfine field of that order, which would split it.", "The remaining notes are on the crystal's structure and ground state.", "Without a U, r²SCAN can turn an insulating oxide or halide with moments into a metal.", "r²SCAN can give a metal moments that are too large, or that the real one lacks, and can choose the wrong order."], "caution": "Some of these results are doubtful; see the notes after them.", "structure": {"origin_choice": 2, "cell": {"a": 5.282, "c": 24.823}, "sites": [["Ca", "16d", 0, 0.25, 0.049], ["Rh", "8a", 0, 0.25, 0.375], ["O", "16d", 0, 0.25, 0.2926], ["O", "16f", 0.1795, 0.4295, 0.125]], "relaxed_in": "r²SCAN", "starting_structure": "a guess, made by putting other elements into another crystal's structure, and relaxing or resizing it with learned potentials"}, "values": {"sites": {"Ca": {"Vzz_1e21_V_per_m2": -4.82, "asymmetry": 0.68, "isotope": "43Ca", "quadrupole_coupling_size_MHz": 4.76, "highest_NQR_line_MHz": 0.969}, "Rh": {"Vzz_1e21_V_per_m2": 6.87, "asymmetry": 0.0}, "O1": {"Vzz_1e21_V_per_m2": 7.68, "asymmetry": 0.02, "Vzz_axis": "along c (along its bonds to Ca and Rh)", "isotope": "17O", "quadrupole_coupling_size_MHz": 4.76, "highest_NQR_line_MHz": 1.43}, "O2": {"Vzz_1e21_V_per_m2": 10.7, "asymmetry": 0.15, "Vzz_axis": "at right angles to c", "isotope": "17O", "quadrupole_coupling_size_MHz": 6.64, "highest_NQR_line_MHz": 1.98}}}, "ground_state": {"method": "r²SCAN", "program": "dft", "energy_above_hull_meV_per_atom": 48, "magnetic_order": "ferromagnetic", "kind_of_order_is_decided_in_this_method": false}, "notes_on_the_results": {"notes": ["By Löwdin's projections, O1's p orbital along the axis of Vzz holds 1.53 electrons, and the two across it 1.75 each on average; O2's p orbital along the axis of Vzz holds 1.48 electrons, and the two across it 1.72 each on average. These counts move charge from anions to cations, so they compare only between sites with like neighbours, and to about 0.03 electron. In our tests such counts followed large changes of a gradient, but not always those of about 10%.", "At Ca and Rh, a coarser mesh of k-points may change the gradient by up to a quarter, or by 0.04 × 10²¹ V/m² where it is small.", "The remaining notes are on the crystal's structure and ground state.", "Another structure of this formula, one from OQMD in space group Cmmm, lies 23 meV per atom below the crystal.", "The magnetic order is undecided, since the lowest states are too close to rank with confidence.", "The Rh ions lie on a symmetry axis and, by a rough count from the net moment, may have their d level partly filled. Uniform strains that split it led to no clearly lower state, but no run started from a Jahn–Teller distortion that alternates from ion to ion. So r²SCAN could have missed a gap that needs such a distortion, or an order of the orbitals or charges.", "The ground state's Fermi level lies about 0.6 eV below a gap of about 0.7 eV, with 4 holes between them for every 28 atoms.", "The ground state leaves out spin–orbit coupling, which is strong on Rh, and can change or remove the moments, and with them the order and any gap."]}, "run_times": {"this_property": ["r²SCAN single point with electric field gradients, 2 runs (28 atoms, spin-polarised): 41 s (144 k-points) and 72 s (392 k-points) on 16 vCPUs (Intel Xeon).", "r²SCAN single point (28 atoms, 256 k-points, spin-polarised): 98 s on 16 vCPUs (Intel Xeon).", "Together these used 56 vCPU-minutes."]}}